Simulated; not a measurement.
{"formula": "Fe3Ni", "space_group": "P4/mmm", "property": "Bader charges", "method": {"name": "r²SCAN, with Bader's analysis of the density", "program": "our DFT code", "known_error": "In our tests on over 100 crystals, our DFT code's and VASP's mean charges of an element differed by 0.01 e in the median, and by about 0.3 e at most, in perchlorates, where our DFT code's match a calculation with all the electrons."}, "notes": ["Sites are numbered by element in the order of the structure's list, and are given only where an element's atoms differ by 0.05 e or more.", "A Bader charge is not an oxidation state: in a salt it's usually smaller, and in an alloy it also counts how the atoms share the space.", "Our own script averages the atoms' charges, and gives any maximum of the density on a bond between two like atoms of a non-metal or metalloid to those atoms.", "Electrons between the atoms, as in an electride, count as an atom's unless the density has a maximum there.", "The remaining notes are on the crystal's structure and ground state.", "r²SCAN puts the magnetic metals Cr, Fe and Co too low in energy beside many of their compounds, so one that has been made can seem unstable, most of all where that element is among its competing phases.", "r²SCAN can give a metal moments that are too large, or that the real one lacks, and can choose the wrong order."], "values": {"mean_charges_e": {"Fe": 0.14, "Ni": -0.43}, "charges_of_unlike_sites_e": {"Fe1": -0.02, "Fe2": 0.22}, "mean_basin_volumes_Å3": {"Fe": 11.3, "Ni": 12.3}}, "structure": {"cell": {"a": 3.989, "c": 2.911}, "sites": [["Fe", "1a", 0, 0, 0], ["Fe", "2e", 0, 0.5, 0.5], ["Ni", "1c", 0.5, 0.5, 0]], "relaxed_in": "r²SCAN", "starting_structure": "a guess, made by putting other elements into another crystal's structure, and relaxing or resizing it with learned potentials"}, "ground_state": {"method": "r²SCAN", "program": "our DFT code", "energy_above_hull_meV_per_atom": 25, "magnetic_order": "ferromagnetic"}, "run_times": {"this_property": ["Our DFT code, r²SCAN single point with Bader charges (4 atoms, 4,536 k-points, spin-polarised): 86 s on 4 vCPUs (AMD EPYC)."]}}